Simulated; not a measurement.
{"material": "A free film of cubic (Fm-3m) HfO2 with (111) faces, 4 layers of cations thick, at its crystal's own lattice, bare", "series": ["A free film of HfO2 with faces that come from the fluorite cube's {111}, 4 layers of cations thick, at its crystal's own lattice, bare. What changes is the phase and its face.", "A free film of cubic (Fm-3m) HfO2 with (111) faces, at its crystal's own lattice, bare. What changes is the thickness.", "A free film of a compound in the phase cubic (Fm-3m) with (111) faces, 4 layers of cations thick, at its crystal's own lattice, bare. What changes is the compound."], "method": "Plane-wave PAW DFT in VASP 6.6.1, with static nuclei and a 600 eV cutoff, on a neutral periodic film of Hf16O32 with 14 Å of vacuum and a dipole correction. It was cut from the crystal's r²SCAN+rVV10 structure (indexed on a cell of 5.040, 5.040 and 5.040 Å at 90.0°, 90.0° and 90.0°), with a face of 7.127 × 7.127 Å at 60.0°. Energies are on a 1×2 k-mesh that is shifted off Γ. Levels are on a 2×2 one with Γ, which can miss a band's edge, and so are HSE06's energies, as differences from r²SCAN+rVV10's. One-shot HSE06 is HSE06's energy and levels on r²SCAN+rVV10's orbitals, without self-consistency. There is no vibrational energy, substrate or electrode. The learned potential PET-MAD, with an electrostatic term of ours, relaxed 241 arrangements of a face on 1 cut between the layers of cations, with the inside held, and then 42 whole films. With its steps, r²SCAN+rVV10 relaxed 3 structures, and this is the lowest that keeps the phase. The others ended -0.33 and -0.33 eV from it. No larger cell was searched, and no other phase unless the film fell into it. It was held to the symmetry that it was cut with. The other functionals' values are single points on that structure and on its crystal's. By our own marks, a film keeps its phase if at most a twentieth of its middle layers' bonds break, as few are new, and as vectors they lie within 0.11 Å of the crystal's on average. A bond that moves by over 1.2 Å counts as broken.", "known_errors": ["r²SCAN+rVV10's bare surface energies, as means over Wulff shapes, against 17 measured on oxides, nearly all by calorimetry on powders: 28% off on average (our mark is 25%), and 7 are too large in size; the changes between them are 79% off (mark 50%), and 37 of 49 go the right way. This missed our marks. The measurements disagree too: monoclinic ZrO2 has 3.45 J/m² by its heat of solution (Radha et al., 2009), and 1.93 by that of adsorbing water (Drazin and Castro, 2015).", "r²SCAN+rVV10's shifts of the outer atoms, against 18 from diffraction on TiO2, Al2O3, MgO and ZnO: 64% off on average (our mark is 40%), and 12 are too large in size; 16 of 18 have the right sign. This missed our marks.", "The crystals' ionisation energies in HSE06, one-shot or self-consistent, against 9 from photoemission on oxides and GaN: 7% off on average (our mark is 10%), and 3 are too large in size; the changes between them are 71% off (mark 50%), and 24 of 27 go the right way. This missed our marks.", "A search with twice the effort, from another seed, found a lower form, by over 0.02 J/m², in 0 of 40 bare films that keep their phase. The largest gain was 0.00 J/m², or 0% of their mean surface energy.", "The records give the forms so found, but a film with no such start may have missed as much.", "In PBEsol, Quantum ESPRESSO's energies for each area differ from VASP's by 1.1% on average, in 82 of our bare films.", "On average over the 348 of our bare HfO2 films that had both, one-shot HSE06 differs from self-consistent HSE06 by 0.3% in the energy for each area, +0.05 eV (+0.6%) in the ionisation energy and +0.13 eV (+2.5%) in the gap.", "Another code, our DFT code, with its own PAW files, puts the polar, antipolar and tetragonal crystals' r²SCAN+rVV10 energies over the monoclinic's within 2.1 meV per cation of VASP's, and within 3.5%."], "thickness_at_the_crystal's_density_nm": 1.16, "r²SCAN+rVV10_phase": "Of the 96 bonds that its middle has as cut, it has broken 0, and it has made 0 new. As vectors they lie 0.01 Å from the crystal's. The coordination there is 8.0. So it keeps its phase, but only while its symmetry is held. Without its symmetry, the lowest film that was found lies 0.33 eV a cell (21 meV per cation) lower in r²SCAN+rVV10, at the same lattice. Of the 96 bonds that that one's middle has as cut, it has broken 0, and it has made 0 new. As vectors they lie 0.19 Å from the crystal's. The coordination there is 7.3. So it has left its phase, as it was cut. Of the compound's crystals that we calculated, each turned and strained to fit, the nearest to its middle is tetragonal (P4₂/nmc), with the atoms a root-mean-square 0.06 Å off, and the next is cubic P-43m (the rhombohedral R3m phase before any strain), at 0.14 Å.", "energies": {"about": "The film's energy over that of its crystal, for the area of its two faces, so it's their mean.", "surface_energy_J_per_m2": {"r²SCAN+rVV10": 1.341, "r²SCAN": 1.086, "PBEsol": 1.042, "LDA": 1.299, "one-shot HSE06": 0.981, "HSE06": 0.979, "spread_as_percent_of_the_main_value": 27}, "the_compound's_usual_phase": "monoclinic (P2₁/c)", "the_film's_energy_over_that_phase's_crystal_meV_per_cation": {"r²SCAN+rVV10": 663.5, "r²SCAN": 606.1, "PBEsol": 561.0, "LDA": 611.9, "one-shot HSE06": 574.9, "HSE06": 573.3}, "its_own_crystal's_part_of_that_meV_per_cation": {"r²SCAN+rVV10": 203.1, "r²SCAN": 233.2, "PBEsol": 203.4, "LDA": 166.0, "one-shot HSE06": 238.1, "HSE06": 237.2}}, "r²SCAN+rVV10_stress": {"about": "The film's stress beyond its crystal's, as the mean of its two faces. It's positive where a face would shrink, and x is along the cell's first axis.", "surface_stress_N_per_m": {"xx": 6.19, "yy": 6.18, "xy": -0.01}}, "levels_eV": {"the_top's_vacuum_over_the_bottom's": {"r²SCAN+rVV10": 0.0, "r²SCAN": 0.0, "PBEsol": 0.0, "LDA": 0.0, "HSE06": 0.0}, "about_the_edges": "Against the vacuum beside each face. The film's own edges are its last filled and first empty levels, wherever in the film they lie. The crystal's edges are those of the bulk, placed by the mean potential at the middle layers' cations, so they leave out surface states and confinement.", "the_film's_own_edges": {"r²SCAN+rVV10": {"top": {"ionisation_energy": 7.24, "electron_affinity": 2.66}, "bottom": {"ionisation_energy": 7.24, "electron_affinity": 2.66}, "gap": 4.57}, "one-shot HSE06": {"top": {"ionisation_energy": 7.95, "electron_affinity": 2.19}, "bottom": {"ionisation_energy": 7.95, "electron_affinity": 2.19}, "gap": 5.76}, "HSE06": {"top": {"ionisation_energy": 7.9, "electron_affinity": 2.25}, "bottom": {"ionisation_energy": 7.9, "electron_affinity": 2.25}, "gap": 5.65}}, "the_crystal's_edges": {"r²SCAN+rVV10": {"top": {"ionisation_energy": 7.17, "electron_affinity": 2.87}, "bottom": {"ionisation_energy": 7.17, "electron_affinity": 2.87}, "gap": 4.3}, "one-shot HSE06": {"top": {"ionisation_energy": 7.87, "electron_affinity": 2.41}, "bottom": {"ionisation_energy": 7.87, "electron_affinity": 2.41}, "gap": 5.45}, "HSE06": {"top": {"ionisation_energy": 7.83, "electron_affinity": 2.48}, "bottom": {"ionisation_energy": 7.83, "electron_affinity": 2.48}, "gap": 5.35}}}, "r²SCAN+rVV10_structure": {"about": "Coordinations are Hoppe's effective ones, with their weighted bond lengths. An anion's charge is Bader's, with its hydrogens'. A face's anions are those down to 1.2 Å under its outer layer of cations.", "space_group_within_0.05_A": "P-3m1", "its_cut_leaves_two_like_faces": true, "the_crystal": {"coordination": 8.0, "bond_A": 2.182, "bader_charge_e": 2.7, "anions": ["8 O on 4 cations at 2.18 Å, -1.35 e"]}, "layers_of_cations_from_the_top": {"coordination": [7.0, 8.0, 8.0, 7.0], "bond_A": [2.182, 2.179, 2.179, 2.182], "bader_charge_e": [2.68, 2.7, 2.7, 2.68]}, "spacings_between_them_A": [2.864, 2.932, 2.864], "their_changes_from_the_crystal's_percent": [-1.6, 0.8, -1.6], "each_face's_anions_and_any_foreign_ones_inside": {"top": ["4 O on 3 cations at 2.20 Å, -1.35 e", "4 O on 4 cations at 2.17 Å, -1.35 e"], "bottom": ["4 O on 3 cations at 2.20 Å, -1.35 e", "4 O on 4 cations at 2.17 Å, -1.35 e"]}, "cell_A": [[7.127, 0.0, 0.0], [3.564, 6.172, 0.0], [0.0, 0.0, 24.2]], "fractional_positions": {"O": "0.5000 0.5000 0.7114; 0.0000 0.0000 0.7114; 0.5000 0.0000 0.7114; 0.0000 0.5000 0.7114; 0.6667 0.6667 0.6488; 0.1667 0.1667 0.6488; 0.1667 0.6667 0.6488; 0.6667 0.1667 0.6488; 0.8333 0.8333 0.5910; 0.3333 0.3333 0.5910; 0.8333 0.3333 0.5910; 0.3333 0.8333 0.5910; 0.0000 0.0000 0.5305; 0.5000 0.5000 0.5305; 0.5000 0.0000 0.5305; 0.0000 0.5000 0.5305; 0.1667 0.1667 0.4695; 0.6667 0.6667 0.4695; 0.1667 0.6667 0.4695; 0.6667 0.1667 0.4695; 0.3333 0.3333 0.4090; 0.8333 0.8333 0.4090; 0.8333 0.3333 0.4090; 0.3333 0.8333 0.4090; 0.5000 0.5000 0.3512; 0.0000 0.0000 0.3512; 0.5000 0.0000 0.3512; 0.0000 0.5000 0.3512; 0.1667 0.1667 0.2886; 0.6667 0.6667 0.2886; 0.1667 0.6667 0.2886; 0.6667 0.1667 0.2886", "Hf": "0.3333 0.3333 0.6789; 0.3333 0.8333 0.6789; 0.8333 0.3333 0.6789; 0.8333 0.8333 0.6789; 0.6667 0.6667 0.5606; 0.6667 0.1667 0.5606; 0.1667 0.6667 0.5606; 0.1667 0.1667 0.5606; 0.0000 0.0000 0.4394; 0.0000 0.5000 0.4394; 0.5000 0.0000 0.4394; 0.5000 0.5000 0.4394; 0.3333 0.3333 0.3211; 0.3333 0.8333 0.3211; 0.8333 0.3333 0.3211; 0.8333 0.8333 0.3211"}}, "run_times": ["a crystal's r²SCAN+rVV10 relaxation in VASP, with steps from PET-MAD, 6 runs (12 atoms): 264 to 519 s each on 8 vCPUs (AMD EPYC).", "a search of the faces with the learned potential PET-MAD, 2 runs (48 atoms): 404 to 530 s each on 16 vCPUs (AMD EPYC).", "a film's r²SCAN+rVV10 relaxation in VASP, with steps from PET-MAD, 3 runs (48 atoms): 440 to 1,228 s each on 16 vCPUs (AMD EPYC).", "a film's single points in VASP, in r²SCAN+rVV10, r²SCAN, PBEsol and the LDA, with Bader's charges by critic2 (48 atoms): 595 s on 16 vCPUs (Intel Xeon).", "a film's one-shot HSE06 single point in VASP, after one in r²SCAN+rVV10 (48 atoms): 700 s on 16 vCPUs (AMD EPYC).", "a film's HSE06 single point in VASP, after one in r²SCAN+rVV10 (48 atoms): 5,219 s on 32 vCPUs (AMD EPYC).", "a crystal's single points in VASP, in r²SCAN+rVV10, r²SCAN, PBEsol and the LDA, with Bader's charges by critic2, 2 runs (12 atoms): 202 to 262 s each on 8 vCPUs (AMD EPYC).", "a crystal's one-shot HSE06 single point in VASP, after one in r²SCAN+rVV10, 3 runs (12 atoms): 135 to 287 s each on 8 vCPUs (AMD EPYC).", "a crystal's HSE06 single point in VASP, after one in r²SCAN+rVV10, 3 runs (12 atoms): 523 to 681 s each on 32 vCPUs (AMD EPYC, Intel Xeon).", "a crystal's r²SCAN+rVV10 relaxation in VASP, with steps from PET-MAD, 3 runs (12 to 24 atoms): 415 to 482 s each on 16 vCPUs (AMD EPYC).", "a crystal's single points in VASP, in r²SCAN+rVV10, r²SCAN, PBEsol and the LDA, with Bader's charges by critic2 (12 atoms): 176 s on 16 vCPUs (AMD EPYC)."]}